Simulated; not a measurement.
{"formula": "Ta5Nb5Mo2", "space_group": "C2/m", "property": "Bader charges", "method": {"name": "r²SCAN, with Bader's analysis of the density", "program": "our DFT code", "known_error": "In our tests on over 100 crystals, our DFT code's and VASP's mean charges of an element differed by 0.01 e in the median, and by about 0.3 e at most, in perchlorates, where our DFT code's match a calculation with all the electrons."}, "notes": ["Sites are numbered by element in the order of the structure's list, and are given only where an element's atoms differ by 0.05 e or more.", "A Bader charge is not an oxidation state: in a salt it's usually smaller, and in an alloy it also counts how the atoms share the space.", "Our own script averages the atoms' charges, and gives any maximum of the density on a bond between two like atoms of a non-metal or metalloid to those atoms.", "Electrons between the atoms, as in an electride, count as an atom's unless the density has a maximum there.", "The values leave out spin–orbit coupling."], "structure": {"cell": {"a": 13.818, "b": 4.648, "c": 7.974, "beta": 124.62}, "sites": [["Ta", "2a", 0, 0, 0], ["Ta", "4i", 0.0847, 0, 0.7444], ["Ta", "4i", 0.2502, 0, 0.2546], ["Nb", "2d", 0, 0.5, 0.5], ["Nb", "4i", 0.3382, 0, 0.0031], ["Nb", "4i", 0.4112, 0, 0.7396], ["Mo", "4i", 0.1665, 0, 0.4991]], "relaxed_in": "r²SCAN", "starting_structure": "a calculated one from the Alexandria database"}, "values": {"mean_charges_e": {"Ta": 0.06, "Nb": 0.19, "Mo": -0.64}, "charges_of_unlike_sites_e": {"Ta1": -0.1, "Ta2": 0.06, "Ta3": 0.14, "Nb1": 0.15, "Nb2": 0.12, "Nb3": 0.29}, "mean_basin_volumes_Å3": {"Ta": 18.0, "Nb": 16.7, "Mo": 18.7}}, "ground_state": {"method": "r²SCAN", "program": "our DFT code", "energy_above_hull_meV_per_atom": 31, "magnetic_order": "none"}, "run_times": {"this_property": ["Our DFT code, r²SCAN single point with Bader charges (12 atoms, 480 k-points): 22 s on 16 vCPUs (AMD EPYC)."]}}